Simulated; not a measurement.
{"formula": "TiBO3", "space_group": "C2/c", "property": "surface energy and band edges", "of": {"face": "(1 1 1)", "termination": "O, with TiBO at 0.82 Å beneath it as cut"}, "method": {"name": "r²SCAN+U (U = 1.4 eV on Ti) on a slab, with HSE06 for the band edges that are marked so", "program": "dft", "known_error": "Magnets with a gap are untested, and on ten faces of other crystals ionisation energies were on average 0.8 eV too low in r²SCAN and 0.4 eV off in HSE06, and up to 1.7 and 1.1 too low. No slab in those tests had a U."}, "notes": ["The slab was started in the crystal's magnetic order, and no other was tried at the face.", "The moments are sizes, for each element's outermost atoms, however deep those lie. Each is within a sphere whose radius is about 0.4 of its atom's shortest bond, so a change in that bond at the face changes the value by that alone.", "The cut breaks 11.6 Ti–O (2.05 to 2.08 Å) bonds per nm², for the two new faces together.", "The slab is bare and stoichiometric. A learned potential (PET-OMat) chose its cut and starting positions, from which r²SCAN+U relaxed it, with its middle held. A reconstruction may have been missed.", "The remaining notes are on the crystal's structure and ground state.", "r²SCAN+U can choose the wrong magnetic order, or give one to a crystal that really has none.", "A U can give moments to a compound with one d electron that really has none, as it does the metal SrVO₃, and VO₂, whose ions really pair.", "With a U, an order of the d orbitals can distort a crystal far more than it really does."], "caution": "Some of these results are doubtful; see the notes after them.", "values": {"surface_energy_J_per_m2": 0.96, "ionisation_energy_eV": 4.89, "electron_affinity_eV": 3.33, "ionisation_energy_hse06_eV": 5.47, "electron_affinity_hse06_eV": 2.9, "gap_at_face_eV": 1.56, "tensile_surface_stress_averaged_over_directions_N_per_m": 0.8, "outer_atoms_move_out_from_slab_middle_A": {"O": -0.08}, "moment_within_spheres_of_topmost_atoms_μB": {"Ti": 0.7}, "their_moment_within_spheres_in_the_crystal_μB": {"Ti": 0.75}}, "structure": {"cell": {"a": 8.184, "b": 4.633, "c": 5.675, "beta": 118.16}, "sites": [["Ti", "4c", 0.25, 0.25, 0], ["B", "4e", 0, 0.2503, 0.25], ["O", "4e", 0, 0.5467, 0.25], ["O", "8f", 0.1458, 0.0997, 0.2514]], "relaxed_in": "r²SCAN+U (U = 1.4 eV on Ti)", "starting_structure": "a measured one from the Crystallography Open Database", "slab": {"atoms": 60, "thickness_A": 16.5, "surface_cell": {"a": 4.7, "b": 7.33, "gamma": 89.6}}}, "ground_state": {"method": "r²SCAN+U", "program": "dft", "energy_above_hull_meV_per_atom": 0, "magnetic_order": "ferromagnetic", "kind_of_order_is_decided_in_this_method": false}, "notes_on_the_results": {"notes": ["In HSE06 the crystal and the slab may have their open shells in different states, so its band edges are less sure.", "In the slab's middle, the orbitals that have a U started from the crystal's own filling. Near its faces they went on from a thinner slab's, which had started from that too. The free atoms were slightly shaken. Some or all of the outer Ti ions ended in another filling than the crystal's. The outer ions' other fillings weren't searched, and one may lie lower.", "The remaining notes are on the crystal's structure and ground state.", "The crystal's relaxation began in space group R-3c with 10 atoms in the primitive cell, and didn't keep that symmetry.", "The magnetic order is undecided, since the lowest states are too close to rank with confidence.", "The gap depends on the order: in r²SCAN+U and on the same k-points, another state, with opposed spins and no net moment, has a gap that is 0.28 eV wider."]}, "run_times": {"this_property": ["The learned potential PET-OMat, first guess at the structure, which DFT may not use (10 atoms): 8 s on 4 vCPUs (Intel Xeon).", "The learned potential PET-OMat, screening and relaxations of candidate slabs, 3 runs (at most 96 atoms): from 58 s (1 face) to 5.9 min (14 faces) on 16 vCPUs (AMD EPYC), summing to 8.1 min.", "r²SCAN+U relaxation in a fixed cell, 8 runs (spin-polarised): from 22 s (10 atoms, 135 k-points, 6 steps) to 7.0 min (60 atoms, 8 k-points, cell with vacuum, 18 steps) on 16 vCPUs (AMD EPYC), summing to 17 min.", "r²SCAN+U single point, 2 runs (10 atoms, 135 k-points, spin-polarised): 17 to 22 s each on 4 vCPUs (AMD EPYC).", "r²SCAN+U single point, 9 runs (spin-polarised): from 10 s (20 atoms, 75 k-points) to 2.8 min (60 atoms, 24 k-points, cell with vacuum) on 16 vCPUs (AMD EPYC), summing to 8.2 min.", "r²SCAN+U single point with band energies, 2 runs (60 atoms, 15 k-points, bands at 29 k-points, spin-polarised, cell with vacuum): 1.7 to 1.9 min each on 16 vCPUs (AMD EPYC).", "r²SCAN+U single point with band energies (10 atoms, 72 k-points, bands at 1 k-point, spin-polarised): 11 s on 4 vCPUs (AMD EPYC).", "HSE06 single point with band energies (10 atoms, 72 k-points, bands at 2 k-points, spin-polarised): 26 s on 16 vCPUs (AMD EPYC).", "HSE06 single point, with its SCF unconverged (40 atoms, 6 k-points, spin-polarised, cell with vacuum): 2.4 min on 16 vCPUs (AMD EPYC).", "HSE06 single point, 2 runs (40 atoms, 6 k-points, spin-polarised, cell with vacuum): 43 to 59 min each on 16 vCPUs (AMD EPYC).", "Together these used 38 vCPU-hours.", "These runs were for 3 cuts of its faces together."]}}